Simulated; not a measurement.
{"material": "amorphous SiO₂/largely crystalline HfO₂ with an oxide layer of 75% Ta and 25% Ce", "family": "dipole layers between amorphous silica and largely crystalline hafnia", "design": {"dopant": "Ce", "codopant": "Ta", "share": 75}, "added_cations_1e14_per_cm2": {"Ce": 1.81, "Ta": 5.44}, "method": "Learned potentials made this structure. NEP89 quenched the two films, and PET-MAD relaxed them, and then, with every mass set to 25 u, melted the middle of the stack at 5000 K, held it at 3200 K for 4.5 ps, cooled it to 1400 K in 9 ps and then to 100 K, and relaxed it. r²SCAN at 500 eV (PAW, Γ point, dipole correction) then relaxed it for up to 12 steps, towards 0.12 eV/Å. Atoms tagged 0 stayed where the potentials put them, and those tagged 2 moved as one body. The undoped stacks' and crystalline oxides' values were calculated beforehand in the DFT code, with the same PAW files. A threshold shift is the vacuum step of a blank, which is the same stack with a layer of HfO₂, less this stack's.", "check_against_measurements": "This method missed its check: for six elements, differences between mean shifts were 0.32 V off, where 0.25 was allowed and predicting no change gives 0.44. That supports a large change's direction, and not its size. The other quantities are unchecked. No measured shift was compared for Ce.", "limits": "There is no silicon channel, gate metal or fixed charge, and the layer was put at the interface by hand. The potentials have no explicit long-range electrostatics. PET-MAD's energies favour large dipoles more than r²SCAN's do, so it probably exaggerates differences between layers. The slab's free faces can set its gap. The melt's height is fixed by an assumed volume for each oxide, which the added thickness mostly repeats.", "note": "This is one small glass. Its step scatters from glass to glass by 0.6 to 1.2 V, depending on the layer, so only the mean of many is a prediction. A state's shares are as the DFT code divides it among the atoms, and another division would give other shares.", "zero_of_the_shifts": "The blank only adds HfO₂ to HfO₂, which should shift nothing, yet its vacuum step lies 0.26 ± 0.05 V from that of the stack with no layer, for an unknown cause. So the zero of these shifts is unsure by about that much, and those from the blank were mostly more negative than the measured ones.", "threshold_shift_of_all_cells_V": {"mean": -0.377, "standard_error": 0.063, "cells": 125, "mean_from_the_stack_with_no_layer": -0.113}, "r2SCAN": {"vacuum_step_hafnia_less_silica_eV": -1.968, "slab_gap_eV": 1.686, "highest_filled_state_shares": {"O": 0.95, "Si": 0.0, "Hf": 0.03, "Ta": 0.01, "Ce": 0.01}, "lowest_empty_state_shares": {"O": 0.04, "Si": 0.0, "Hf": 0.0, "Ta": 0.0, "Ce": 0.96}, "threshold_shift_V": 0.293, "largest_force_left_eV_per_angstrom": 0.088, "dopants": {"Ce": {"effective_coordination_number": 4.41, "oxygen_bond_angstrom": 2.206, "share_of_its_oxygens_on_Si": 0.4, "share_of_its_oxygens_on_Hf": 0.5}, "Ta": {"effective_coordination_number": 4.92, "oxygen_bond_angstrom": 1.931, "share_of_its_oxygens_on_Si": 0.17, "share_of_its_oxygens_on_Hf": 0.76}}, "Si_O_Si_bridges": 43, "oxygens_on_one_Si": 10, "O_O_bonds": 0}, "structure_from_the_learned_potentials": {"cell_angstrom": [10.5, 10.5, 30.0], "elements": "O O O Si O O O Si Si Si O O O O Si O O O O O O O O O O Si Si O O O Si Si O Si O O Si O O O Si Si Si O Si O O Si O O O O O O O O Si O Si O O Si Si O Si O Si Si O Si O O O Hf O O Hf O O Hf O O O Hf O O Hf Hf Hf O O Hf Hf O O O Hf Hf O O O O O O O Hf O Hf Hf Hf O O O O O O O Hf O O Hf O O Hf O Hf O O O Hf Hf O Hf O O O O O O O O Hf Hf O O O Ta O Ce Ta Ta Ta O O O O O O Ta O O O O Ce O O O O O Ta O", "tags": "100111011010110110000010100110101110001000001010011100100010110000110111221221111112122221112211212222122111121212221111221121111111212112222121111111111111111111111111111", "positions_angstrom": [[0.774, 0.102, 11.682], [8.244, 7.063, 5.254], [1.873, 1.411, 7.074], [3.978, 8.234, 12.422], [3.285, 6.774, 12.523], [2.271, 6.13, 10.243], [1.326, 9.439, 7.343], [7.457, 6.015, 11.259], [0.137, 3.085, 9.459], [7.905, 9.722, 8.55], [4.333, 3.267, 13.19], [9.821, 8.393, 6.533], [8.24, 2.606, 15.309], [10.143, 1.893, 13.423], [4.308, 3.884, 6.463], [3.852, 1.983, 17.3], [2.15, 4.256, 12.179], [9.495, 9.501, 8.88], [7.973, 9.884, 5.339], [5.726, 4.216, 5.74], [7.394, 2.097, 5.607], [3.8, 10.243, 7.568], [8.754, 0.355, 11.991], [7.485, 3.846, 7.656], [7.465, 5.67, 9.653], [7.238, 3.66, 6.043], [0.405, 1.994, 6.823], [10.296, 2.342, 10.847], [8.818, 5.606, 12.067], [1.698, 5.361, 7.81], [6.439, 8.88, 11.101], [2.68, 9.256, 8.19], [1.766, 3.383, 9.342], [2.332, 0.064, 11.243], [6.969, 2.1, 12.833], [7.784, 0.582, 7.669], [1.443, 4.853, 6.279], [3.001, 4.612, 5.768], [4.085, 3.781, 10.632], [8.394, 4.509, 5.265], [8.338, 4.94, 8.514], [3.43, 1.327, 7.463], [1.965, 6.646, 8.749], [0.536, 7.417, 8.806], [9.769, 2.74, 14.74], [4.382, 4.26, 8.067], [9.613, 4.328, 9.375], [0.031, 8.687, 7.935], [7.431, 8.528, 7.511], [2.45, 9.885, 9.734], [2.98, 9.492, 12.263], [2.876, 1.596, 11.579], [0.649, 3.451, 6.186], [0.347, 5.81, 5.476], [6.894, 9.691, 9.779], [4.195, 2.248, 6.376], [9.213, 5.822, 5.791], [9.158, 5.789, 7.418], [3.348, 3.145, 11.948], [9.852, 1.128, 5.943], [4.944, 8.261, 11.106], [10.138, 1.198, 11.963], [8.248, 0.815, 6.115], [3.086, 7.684, 8.13], [8.273, 8.459, 6.096], [10.147, 2.132, 8.218], [2.117, 5.859, 11.857], [3.449, 3.449, 9.21], [3.798, 1.894, 8.935], [7.4, 0.577, 12.859], [10.194, 4.317, 14.448], [7.433, 7.641, 11.335], [9.245, 0.993, 22.47], [5.321, 9.83, 23.171], [6.925, 7.965, 19.071], [4.047, 2.687, 24.368], [5.52, 6.15, 22.858], [2.654, 3.021, 20.386], [9.615, 7.801, 21.976], [8.151, 6.538, 20.027], [3.108, 7.699, 15.828], [7.156, 5.409, 18.674], [6.615, 0.267, 18.235], [2.94, 7.713, 24.114], [9.248, 5.218, 17.048], [1.153, 4.363, 22.675], [5.414, 2.617, 22.828], [7.874, 0.95, 24.006], [0.483, 6.359, 22.658], [1.545, 6.24, 20.8], [1.892, 0.89, 18.648], [2.321, 1.078, 20.559], [2.7, 4.366, 23.977], [3.501, 9.668, 24.563], [9.078, 3.747, 22.157], [9.465, 7.778, 19.367], [0.082, 2.561, 22.935], [6.839, 1.369, 16.409], [6.12, 8.098, 23.66], [6.969, 5.938, 24.355], [3.907, 4.27, 22.332], [6.435, 4.336, 22.451], [0.406, 2.156, 20.915], [8.834, 9.471, 23.968], [1.246, 8.308, 23.205], [6.465, 0.692, 20.214], [1.272, 6.869, 17.882], [1.283, 8.209, 16.377], [3.137, 4.882, 20.503], [8.095, 7.572, 23.529], [8.774, 0.27, 16.876], [9.243, 2.62, 24.487], [0.366, 2.307, 15.869], [1.57, 2.696, 24.54], [1.671, 6.121, 24.419], [1.224, 0.704, 22.999], [2.778, 4.36, 16.227], [1.052, 8.01, 19.604], [0.205, 9.35, 18.011], [4.53, 8.866, 17.865], [10.332, 9.8, 22.406], [3.974, 7.74, 22.456], [5.417, 2.489, 20.726], [0.395, 0.792, 17.225], [6.258, 0.007, 24.746], [7.423, 6.066, 16.514], [8.304, 10.319, 20.174], [0.375, 6.745, 15.282], [5.691, 9.446, 21.081], [4.907, 8.08, 19.835], [6.103, 3.857, 19.395], [9.025, 7.988, 13.793], [8.007, 4.264, 23.853], [7.964, 5.676, 14.657], [6.538, 0.889, 22.441], [7.267, 6.808, 21.804], [4.246, 4.405, 18.653], [6.768, 2.702, 24.336], [9.399, 5.996, 23.865], [3.924, 0.891, 22.492], [4.126, 5.978, 24.377], [8.403, 9.351, 18.474], [2.8, 1.086, 24.139], [5.477, 2.572, 15.418], [8.545, 8.071, 16.59], [2.968, 8.29, 19.739], [4.732, 8.623, 15.718], [9.578, 5.002, 19.909], [6.285, 3.915, 13.757], [9.533, 3.141, 20.012], [8.875, 9.222, 15.151], [3.71, 0.197, 17.778], [4.763, 8.489, 13.824], [10.173, 2.453, 18.386], [6.38, 9.996, 12.269], [6.286, 2.874, 17.743], [0.743, 6.356, 12.546], [0.138, 9.727, 15.339], [4.44, 3.718, 16.727], [2.284, 10.135, 16.613], [5.722, 5.023, 16.084], [4.117, 0.428, 19.669], [6.286, 5.268, 12.072], [0.641, 4.85, 16.703], [5.098, 0.008, 16.073], [0.948, 9.814, 20.723], [7.754, 2.568, 19.938], [6.189, 7.622, 16.046], [7.599, 0.057, 14.472], [9.72, 6.098, 13.675], [4.907, 6.08, 20.571]]}, "structure_after_r2SCAN": {"cell_angstrom": [10.5, 10.5, 30.0], "elements": "O O O Si O O O Si Si Si O O O O Si O O O O O O O O O O Si Si O O O Si Si O Si O O Si O O O Si Si Si O Si O O Si O O O O O O O O Si O Si O O Si Si O Si O Si Si O Si O O O Hf O O Hf O O Hf O O O Hf O O Hf Hf Hf O O Hf Hf O O O Hf Hf O O O O O O O Hf O Hf Hf Hf O O O O O O O Hf O O Hf O O Hf O Hf O O O Hf Hf O Hf O O O O O O O O Hf Hf O O O Ta O Ce Ta Ta Ta O O O O O O Ta O O O O Ce O O O O O Ta O", "tags": "100111011010110110000010100110101110001000001010011100100010110000110111221221111112122221112211212222122111121212221111221121111111212112222121111111111111111111111111111", "positions_angstrom": [[0.84, 0.069, 11.589], [8.244, 7.063, 5.254], [1.873, 1.411, 7.074], [4.027, 8.214, 12.379], [3.326, 6.763, 12.501], [2.332, 6.092, 10.213], [1.326, 9.439, 7.343], [7.486, 6.032, 11.252], [0.147, 3.092, 9.448], [7.905, 9.722, 8.55], [4.486, 3.235, 13.168], [9.821, 8.393, 6.533], [8.498, 2.485, 15.325], [10.253, 1.74, 13.38], [4.308, 3.884, 6.463], [4.144, 1.82, 17.262], [2.274, 4.231, 12.208], [9.495, 9.501, 8.88], [7.973, 9.884, 5.339], [5.726, 4.216, 5.74], [7.394, 2.097, 5.607], [3.8, 10.243, 7.568], [8.825, 0.291, 11.874], [7.485, 3.846, 7.656], [7.476, 5.687, 9.652], [7.238, 3.66, 6.043], [0.405, 1.994, 6.823], [10.32, 2.356, 10.845], [8.833, 5.551, 12.053], [1.698, 5.361, 7.81], [6.468, 8.883, 11.093], [2.68, 9.256, 8.19], [1.776, 3.395, 9.35], [2.41, 0.048, 11.229], [7.149, 2.064, 12.835], [7.784, 0.582, 7.669], [1.443, 4.853, 6.279], [3.001, 4.612, 5.768], [4.14, 3.754, 10.618], [8.394, 4.509, 5.265], [8.338, 4.94, 8.514], [3.43, 1.327, 7.463], [1.965, 6.646, 8.749], [0.536, 7.417, 8.806], [9.986, 2.622, 14.688], [4.382, 4.26, 8.067], [9.613, 4.327, 9.37], [0.031, 8.687, 7.935], [7.431, 8.528, 7.511], [2.51, 9.871, 9.733], [3.025, 9.471, 12.266], [2.96, 1.568, 11.599], [0.649, 3.451, 6.186], [0.347, 5.81, 5.476], [6.898, 9.701, 9.776], [4.195, 2.248, 6.376], [9.213, 5.822, 5.791], [9.158, 5.789, 7.418], [3.458, 3.11, 11.956], [9.852, 1.128, 5.943], [4.978, 8.26, 11.06], [10.202, 1.144, 11.882], [8.248, 0.815, 6.115], [3.086, 7.684, 8.13], [8.273, 8.459, 6.096], [10.147, 2.132, 8.218], [2.205, 5.812, 11.816], [3.458, 3.448, 9.21], [3.798, 1.894, 8.935], [7.529, 0.524, 12.82], [10.38, 4.193, 14.356], [7.477, 7.656, 11.355], [9.612, 0.714, 22.358], [5.689, 9.55, 23.058], [7.287, 7.698, 18.868], [4.415, 2.408, 24.256], [5.888, 5.871, 22.746], [2.982, 2.774, 20.282], [9.982, 7.514, 21.852], [8.562, 6.322, 19.932], [3.406, 7.491, 15.77], [7.518, 5.172, 18.638], [6.978, 0.068, 18.13], [3.308, 7.433, 24.002], [9.529, 5.148, 16.991], [1.52, 4.084, 22.563], [5.782, 2.338, 22.716], [8.242, 0.671, 23.894], [0.851, 6.08, 22.546], [1.913, 6.004, 20.69], [2.196, 0.667, 18.534], [2.642, 0.829, 20.43], [3.068, 4.087, 23.865], [3.869, 9.388, 24.451], [9.443, 3.466, 22.047], [9.837, 7.582, 19.247], [0.45, 2.282, 22.823], [7.111, 1.241, 16.32], [6.488, 7.819, 23.547], [7.337, 5.658, 24.243], [4.274, 3.991, 22.22], [6.803, 4.056, 22.339], [0.735, 1.886, 20.798], [9.202, 9.192, 23.856], [1.614, 8.028, 23.093], [6.814, 0.443, 20.098], [1.569, 6.671, 17.729], [1.576, 8.042, 16.237], [3.49, 4.627, 20.419], [8.463, 7.292, 23.417], [9.108, 0.104, 16.759], [9.611, 2.341, 24.375], [0.637, 2.188, 15.761], [1.937, 2.417, 24.428], [2.039, 5.842, 24.307], [1.592, 0.425, 22.887], [3.064, 4.2, 16.173], [1.426, 7.75, 19.485], [0.538, 9.17, 17.867], [4.894, 8.688, 17.735], [10.7, 9.521, 22.294], [4.342, 7.461, 22.344], [5.771, 2.218, 20.623], [0.734, 0.609, 17.066], [6.626, -0.272, 24.633], [7.682, 5.987, 16.532], [8.635, 10.044, 20.095], [0.632, 6.589, 15.163], [6.03, 9.173, 20.936], [5.287, 7.813, 19.683], [6.449, 3.645, 19.354], [9.215, 7.87, 13.739], [8.374, 3.984, 23.741], [8.161, 5.534, 14.667], [6.905, 0.609, 22.329], [7.642, 6.533, 21.689], [4.567, 4.204, 18.617], [7.136, 2.423, 24.224], [9.767, 5.717, 23.753], [4.292, 0.611, 22.38], [4.493, 5.699, 24.265], [8.778, 9.146, 18.355], [3.168, 0.807, 24.026], [5.742, 2.48, 15.361], [8.846, 7.941, 16.497], [3.344, 8.02, 19.554], [5.003, 8.48, 15.629], [9.968, 4.788, 19.847], [6.453, 3.898, 13.702], [9.884, 2.914, 19.911], [9.13, 9.142, 15.079], [4.026, 0.017, 17.672], [4.878, 8.447, 13.737], [10.51, 2.253, 18.278], [6.433, 10.004, 12.261], [6.573, 2.685, 17.694], [0.788, 6.278, 12.423], [0.425, 9.568, 15.201], [4.72, 3.565, 16.696], [2.612, 9.958, 16.465], [5.983, 4.932, 16.153], [4.426, 0.188, 19.561], [6.308, 5.299, 12.073], [0.906, 4.726, 16.547], [5.389, -0.123, 15.992], [1.304, 9.54, 20.605], [8.11, 2.338, 19.834], [6.52, 7.526, 15.788], [7.828, -0.027, 14.401], [9.836, 5.995, 13.614], [5.276, 5.824, 20.482]]}, "run_times": ["melt and quench of 2 cells with the learned potential PET-MAD, 64 runs (171 atoms): 2,213 to 5,624 s each on 4 vCPUs (AMD EPYC, Intel Xeon).", "r²SCAN relaxation, 128 runs (171 atoms): 453 to 12,162 s each on 16 vCPUs (AMD EPYC, Intel Xeon).", "HSE06 single point, 4 runs (171 atoms): 829 to 1,451 s each on 16 vCPUs (Intel Xeon)."]}